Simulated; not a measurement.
{"formula": "C14H12N2O4SZn", "space_group": "P-1", "property": "band gap", "method": {"name": "HSE06, without phonons or spin–orbit coupling, but for the values that name the coupling", "program": "dft", "known_error": ""}, "notes": ["HSE06's band edges were sought on its k-mesh, at points where the ground state's bands lie at or near their edges, and where its own levels pointed to a narrower gap. So a place that symmetry doesn't fix is usually taken from those bands, and is only rough.", "Coordinates of k are in the reciprocal axes of the conventional cell."], "values": {"band_gap_eV": 3.45, "gap_type": "indirect", "valence_top_at": "zone-boundary point k = (0, 0.5, 0)", "conduction_bottom_at": "zone-boundary point k = (0.5, 0.5, −0.5)", "least_direct_gap_eV": 3.57, "least_direct_gap_at": "near k = (−0.2, 0.41, 0.23)", "band_gap_with_spin_orbit_eV": 3.45}, "structure": {"cell": {"a": 8.391, "b": 8.63, "c": 10.336, "alpha": 114.26, "beta": 103.21, "gamma": 97.52}, "sites": [["N", "2i", 0.0334, 0.24, 0.3646], ["N", "2i", 0.2438, 0.4545, 0.312], ["H", "2i", 0.0374, 0.3326, 0.7641], ["H", "2i", 0.1255, 0.0994, 0.8162], ["H", "2i", 0.1675, 0.9202, 0.4543], ["H", "2i", 0.1902, 0.5107, 0.0616], ["H", "2i", 0.2777, 0.9781, 0.822], ["H", "2i", 0.2778, 0.1014, 0.7217], ["H", "2i", 0.2888, 0.5987, 0.866], ["H", "2i", 0.3238, 0.3683, 0.0621], ["H", "2i", 0.4098, 0.5901, 0.1028], ["H", "2i", 0.438, 0.1203, 0.3724], ["H", "2i", 0.4788, 0.7955, 0.8177], ["H", "2i", 0.4791, 0.196, 0.6388], ["Zn", "2i", 0.0717, 0.2203, 0.1739], ["C", "2i", 0.0389, 0.3075, 0.6526], ["C", "2i", 0.0763, 0.834, 0.4699], ["C", "2i", 0.0765, 0.8672, 0.6152], ["C", "2i", 0.1471, 0.3813, 0.484], ["C", "2i", 0.1573, 0.4203, 0.6325], ["C", "2i", 0.1967, 0.0203, 0.7507], ["C", "2i", 0.2583, 0.4961, 0.4561], ["C", "2i", 0.2818, 0.5699, 0.7523], ["C", "2i", 0.3154, 0.5043, 0.1167], ["C", "2i", 0.3372, 0.56, 0.2779], ["C", "2i", 0.375, 0.6471, 0.5765], ["C", "2i", 0.3868, 0.6798, 0.7258], ["C", "2i", 0.451, 0.7175, 0.3923], ["C", "2i", 0.4718, 0.7598, 0.5397], ["O", "2i", 0.0819, 0.7412, 0.9727], ["O", "2i", 0.1906, 0.9175, 0.2412], ["O", "2i", 0.1911, 0.0549, 0.0765], ["O", "2i", 0.3844, 0.8746, 0.0933], ["S", "2i", 0.2178, 0.8967, 0.1012]], "relaxed_in": "r²SCAN+rVV10", "starting_structure": "a measured one from the Crystallography Open Database"}, "ground_state": {"method": "r²SCAN+rVV10", "program": "dft", "energy_above_hull_meV_per_atom": 182, "band_gap_eV": 2.78, "magnetic_order": "none"}, "notes_on_the_results": {"notes": ["Spin–orbit coupling doesn't change the gap in r²SCAN on this structure, and so is taken not to change HSE06's.", "The remaining notes are on the crystal's structure and ground state.", "Its volume ends 7% smaller than in the measured structure from which it began. The calculation leaves out thermal and zero-point expansion."]}, "run_times": {"this_property": ["HSE06 single point with band energies (68 atoms, 18 k-points, bands at 7 k-points): 76 s on 32 vCPUs (Intel Xeon).", "r²SCAN single point, 2 runs (68 atoms): 18 s (18 k-points) and 21 s (80 k-points) on 16 vCPUs.", "r²SCAN single point with band energies, 3 runs (68 atoms, 18 k-points): from 41 s (bands at 15 k-points) to 84 s (bands at 96 k-points) on 16 vCPUs (Intel Xeon), summing to 2.8 min.", "r²SCAN+SOC single point with band energies (68 atoms, 18 k-points, with a search for the band edges over many further k-points): 46 s on 16 vCPUs (Intel Xeon).", "Together these used 1.8 vCPU-hours.", "Of these, the runs added for a study of the band edges with spin–orbit coupling (methods run: r²SCAN, r²SCAN+SOC) used 67 vCPU-minutes.", "A calculation may also rest on runs that weren't added for it."]}}